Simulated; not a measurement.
{"film": "amorphous InGaZnO₄ of low density (5.53 g/cm³)", "defect": "an oxygen vacancy", "method": "Plane-wave PAW DFT in VASP 6.6.1, with the potentials In_d, Ga_d_GW, Zn, O and H, at 450 eV, in a periodic amorphous cell of about 72 metal atoms, made self-consistent at the one k-point (¼, ¼, ¼). Each run begins with a rough one in PBEsol, which in a charged cell gives a BRMIX warning, as it starts from neutral atoms. Every run is a single point at a structure that r²SCAN relaxed in our DFT code, in a cell that a learned potential had quenched. A defect's structure is a minimum from a search about one site. It needn't be the lowest there, nor its charge the stable one. The cell has one defect for about 100 O, and a uniform background cancels any charge. Its O are matched to the perfect film's by the least movement, which also names any vacant site, and a distance from the defect is from the nearest of that site and its H. The O K edge is the absorption of X-rays by one O's 1s electron, in the dipole approximation, as the mean of three polarisations. The cell is made self-consistent, without spin, with a whole 1s electron or half of one taken from that O and from the cell, in the meta-GGA r²SCAN or LAK. With that density held, the empty levels are found at four special k-points. A line's energy is its level, plus the cost in total energy of the whole hole in the same functional, plus one constant for each method, which puts crystalline ZnO's highest peak at 537.6 eV, the median of seven published spectra, which span 1.1 eV. Lines are Gaussians, 1 eV wide at half height, and there are no vibrations or excitations of a second electron. Everything is for 528 to 548 eV. The edge is where the cross-section first reaches 0.25 Mb, the mean energy is weighted by it, and a peak is a maximum that stands out by 3% of the highest. An initial-state shift is the depth of r²SCAN's 1s level with no hole, less the mean in the perfect cell. For that, the levels of the half of the atoms that lie furthest from the defect are aligned with the perfect cell's. The O is the hydroxyl's, or at a vacancy the one within 4 Å whose level the vacancy changes most, up or down. It's compared with the O at the same site of the perfect film. A film's spectrum would be the mean over all its O. The initial-state shifts aren't corrected for the charged defect's periodic images or background. In, Ga and Zn count as bonded to O within 2.65, 2.35 and 2.5 Å, and to H within 2.45, 2.2 and 2.25, and H to O within 1.3.", "film's_making": "The film is modelled by 8 cubic, periodic and stoichiometric cells of 168 atoms, with no surface and no hydrogen of their own. A learned potential cooled each from a melt, at 10 K/ps from 1,900 to 700 K, in a swollen box that it then released, which left it less dense, with wider voids. r²SCAN relaxed the cells to zero pressure, though a cube keeps a shear stress of about 1 GPa, and aged them: it put a vacancy (neutral, and +2) or a proton at each O, or a hydride beside each metal atom, relaxed, undid that and relaxed again, and kept any form that was over 0.04 eV lower with no O–O or metal–metal bond. A wider search can still find lower ones. A sputtered or ALD film isn't made so, and its structure may differ.", "known_errors": "At three sites in r²SCAN with a whole hole, a 3×3×3 mesh in place of the four k-points changed the cross-section by 1% on average, and moved the edge and peaks by at most 0.1 eV, though a faint peak can come or go. No larger cell was tried, and no second code has repeated a spectrum.", "lab_check": "Six measured peaks of crystalline β-Ga₂O₃, In₂O₃ and Mg(OH)₂ were compared with our nearest ones. On the scale that we had fixed beforehand, from the highest peaks of ZnO and MgO, r²SCAN's with a whole hole were 1.0 eV off on average, or 30% of the peaks' spacing, which misses our bar of 15%. That matched different peaks of MgO, so after seeing the spectra we set the scale here on ZnO alone. On it the miss is 0.5 eV (15%) with a whole hole in either functional, which is no fresh test. Half a hole does as well on the oxides, but gives no separate first peak in the hydroxide. The heights weren't checked, and we found no measured spectrum of a film like these or of a defect.", "series": "O K edges: oxygen vacancies in amorphous InGaZnO₄ of low density (5.53 g/cm³)", "cell": {"name": "cell 5, site 166", "atoms_with_no_defect": "In24 Ga24 Zn24 O96", "side_Å": 13.09, "film's_density_g/cm³": 5.53}, "charge": "+2", "metals_about_the_vacant_site_in_the_perfect_film": "GaZn3", "atoms_within_4_Å_of_the_defect_or_described_below,_by_their_numbers_in_this_cell,_xyz_in_Å": "the vacant site: 0.00 0.00 0.00; Ga 43: 0.72 -0.10 2.17; Zn 59: 0.86 1.40 -1.97; O 120: 2.27 0.40 1.16; O 145: -1.06 -0.66 2.42; O 97: 0.15 -0.08 -2.88; O 79: -2.88 0.94 0.46; Zn 69: -2.76 -0.67 1.32; O 163: 1.82 2.58 -0.76; O 116: 0.35 1.50 3.05; Zn 52: -0.36 -3.13 -1.42; O 141: 0.11 -3.48 0.39; O 112: 1.49 -2.61 -1.86; Ga 37: 2.82 2.15 0.70; O 157: 1.76 -1.47 2.83; O 136: -0.94 3.49 0.55; O 110: 2.61 0.39 -2.55; Ga 36: 1.67 -1.28 -3.06; Zn 62: 2.03 -3.18 -0.10; Zn 53: -1.67 -0.30 -3.42; O 144: -2.59 1.30 -2.55; O 77: -1.62 -2.36 -2.66; Ga 39: 3.32 -1.12 1.82; Zn 57: -0.08 3.25 2.25", "O": "atom 79", "is": "the most changed O within 4 Å", "neighbours_(and_how_many_O_each_metal_has)": "Zn at 1.83 Å (3 O), Ga at 1.84 Å (4 O), In at 2.15 Å (6 O)", "from_the_defect_Å": 3.07, "in_the_perfect_film": "Zn at 1.88 Å (3 O), Ga at 1.90 Å (4 O), Zn at 1.99 Å (4 O), In at 2.21 Å (6 O)", "moved_from_there_Å": 0.11, "initial-state_shift_in_r²SCAN_eV": -0.15, "of_which_the_change_from_the_perfect_film_eV": -0.91, "absorption_in_the_perfect_film": {"cross-section_in_Mb_at_every_0.5_eV_from_528_eV": {"r²SCAN, whole hole": "0.00 0.00 0.00 0.00 0.00 0.00 0.00 0.03 0.09 0.22 0.42 0.61 0.81 0.95 1.09 1.05 0.82 0.69 0.67 0.88 1.16 1.12 0.85 0.64 0.59 0.63 0.65 0.59 0.50 0.42 0.35 0.31 0.29 0.28 0.29 0.33 0.36 0.32 0.27 0.29 0.34", "r²SCAN, half a hole": "0.00 0.00 0.00 0.00 0.00 0.00 0.01 0.05 0.14 0.27 0.39 0.54 0.73 0.90 1.06 1.00 0.81 0.64 0.67 0.95 1.30 1.39 1.11 0.89 0.85 0.90 0.90 0.80 0.66 0.54 0.45 0.40 0.36 0.34 0.38 0.44 0.40 0.33 0.33 0.37 0.40", "LAK, whole hole": "0.00 0.00 0.00 0.00 0.00 0.00 0.01 0.04 0.12 0.26 0.43 0.60 0.77 0.90 1.07 1.03 0.80 0.67 0.65 0.86 1.10 1.06 0.80 0.61 0.57 0.61 0.62 0.53 0.46 0.40 0.35 0.32 0.30 0.28 0.29 0.33 0.35 0.30 0.26 0.28 0.33"}, "peaks_in_eV_(and_Mb)": {"r²SCAN, whole hole": "535.2 (1.11), 538.2 (1.19), 540.9 (0.65), 545.9 (0.36)", "r²SCAN, half a hole": "535.1 (1.07), 538.3 (1.41), 540.7 (0.92), 545.5 (0.44)", "LAK, whole hole": "535.2 (1.10), 538.2 (1.13), 540.8 (0.63), 545.9 (0.35)"}, "edge_eV": {"r²SCAN, whole hole": 532.58, "r²SCAN, half a hole": 532.44, "LAK, whole hole": 532.46}, "mean_energy_eV": {"r²SCAN, whole hole": 538.76, "r²SCAN, half a hole": 539.14, "LAK, whole hole": 538.7}}, "absorption_with_the_defect": {"cross-section_in_Mb_at_every_0.5_eV_from_528_eV": {"r²SCAN, whole hole": "0.00 0.00 0.00 0.00 0.00 0.03 0.10 0.22 0.36 0.47 0.64 0.85 0.97 0.91 0.73 0.60 0.57 0.60 0.75 0.93 0.90 0.76 0.66 0.63 0.61 0.60 0.57 0.55 0.50 0.43 0.37 0.33 0.31 0.29 0.31 0.32 0.32 0.33 0.34 0.34 0.33", "r²SCAN, half a hole": "0.00 0.00 0.00 0.00 0.01 0.05 0.13 0.24 0.32 0.40 0.57 0.83 1.01 0.95 0.77 0.65 0.57 0.60 0.80 1.06 1.08 0.94 0.86 0.82 0.81 0.79 0.79 0.73 0.64 0.55 0.47 0.41 0.37 0.37 0.37 0.37 0.38 0.38 0.39 0.38 0.35", "LAK, whole hole": "0.00 0.00 0.00 0.00 0.01 0.06 0.15 0.27 0.38 0.47 0.61 0.78 0.88 0.89 0.75 0.60 0.55 0.59 0.77 0.94 0.88 0.70 0.61 0.59 0.57 0.55 0.54 0.53 0.49 0.43 0.36 0.32 0.30 0.29 0.29 0.30 0.31 0.32 0.32 0.33 0.31"}, "peaks_in_eV_(and_Mb)": {"r²SCAN, whole hole": "534.1 (0.97), 537.7 (0.94)", "r²SCAN, half a hole": "534.1 (1.02), 537.8 (1.11)", "LAK, whole hole": "534.3 (0.91), 537.6 (0.95)"}, "edge_eV": {"r²SCAN, whole hole": 531.6, "r²SCAN, half a hole": 531.56, "LAK, whole hole": 531.42}, "mean_energy_eV": {"r²SCAN, whole hole": 538.51, "r²SCAN, half a hole": 538.84, "LAK, whole hole": 538.43}}, "change_from_the_perfect_film_eV": {"edge": {"r²SCAN, whole hole": -0.98, "r²SCAN, half a hole": -0.88, "LAK, whole hole": -1.04}, "mean energy": {"r²SCAN, whole hole": -0.24, "r²SCAN, half a hole": -0.3, "LAK, whole hole": -0.27}}, "run_times": ["r²SCAN ground state, with core levels and field gradients, in VASP, 2 runs (167 to 168 atoms): 653 to 847 s each on 16 vCPUs (AMD EPYC, Intel Xeon).", "r²SCAN single point with a core hole, and its absorption at that density, in VASP, 2 runs (167 to 168 atoms): 1,761 to 2,325 s each on 16 vCPUs (AMD EPYC, Intel Xeon).", "r²SCAN single point with half a core hole, and its absorption at that density, in VASP, 2 runs (167 to 168 atoms): 1,935 to 2,206 s each on 16 vCPUs (AMD EPYC).", "LAK single point with a core hole, and its absorption at that density, in VASP, 2 runs (167 to 168 atoms): 2,532 to 2,700 s each on 16 vCPUs (AMD EPYC, Intel Xeon).", "LAK ground state, with core levels and field gradients, in VASP, 2 runs (167 to 168 atoms): 580 to 865 s each on 16 vCPUs (AMD EPYC, Intel Xeon)."]}